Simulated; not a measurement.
{"formula": "Li4Ba2GeSi", "space_group": "Pmm2", "property": "optical response and colour of a metal", "method": {"name": "r²SCAN", "program": "dft", "known_error": "In our tests on 21 metals, its reflectance near 633 nm missed the measured one by 4 percentage points in the median, but by 19 to 28 in copper, TiN and AuAl₂, and in an earlier test by 38 in VN."}, "notes": ["The spectrum is that of independent particles, without local fields or spin–orbit coupling. The free electrons' damping isn't calculated, but taken as 0.1 eV. The transitions between bands are smeared by 0.1 eV, and their lifetimes, which would smooth peaks and dips, are left out.", "A reflectance is a flat surface's at normal incidence, and the colour is that of its mirror reflection in daylight. They and ε are means over polarisations. The film is free-standing and has that mean ε, and the sunlight is AM1.5G. The sphere is far smaller than the wavelength, and a value for a range is a mean over photon energy. The dip is the lowest clear local minimum from 390 to 750 nm, and its place is only rough."], "caution": "Some of these results are doubtful; see the notes after them.", "structure": {"cell": {"a": 4.678, "b": 6.729, "c": 6.327}, "sites": [["Li", "2g", 0, 0.1999, 0], ["Li", "2h", 0.5, 0.2989, 0.1768], ["Ba", "1a", 0, 0, 0.4946], ["Ba", "1d", 0.5, 0.5, 0.6838], ["Ge", "1b", 0, 0.5, 0.2826], ["Si", "1c", 0.5, 0, 0.8966]], "relaxed_in": "r²SCAN", "starting_structure": "a calculated one from the Open Quantum Materials Database"}, "values": {"unscreened_plasma_energy_of_free_electrons_eV": null, "polarisation_of_plasmon_and_onset": "none, as they are those of the mean ε", "lowest_plasmon_eV": null, "interband_onset_eV": 0.58, "reflectance_percent": {"450 nm": 45, "550 nm": 44, "633 nm": 42, "650 nm": 42}, "permittivity_at_633_nm": {"ε1": 9.4, "ε2": 14}, "dip_in_reflectance": {"wavelength_nm": 630, "reflectance_percent": 42}, "interband_ε2": {"0.5 eV": 0.69, "0.75 eV": 2.1, "1 eV": 2.9, "1.25 eV": 6.2, "1.5 eV": 16, "2 eV": 14, "3 eV": 13, "5 eV": 4.2}, "colour_CIELAB": {"L*": 72, "a*": -1, "b*": -2, "C*": 2}, "sunlight_absorbed_by_an_opaque_piece_percent": 57, "daylight_through_a_10_nm_film_percent": 29, "width_of_hyperbolic_range_eV": 0.0, "absorption_of_a_small_sphere_in_water_um2_per_um3": {"400 to 700 nm": 14, "700 to 1350 nm": 2.7}, "mean_interband_ε2_from_800_to_2500_nm": 5.4}, "ground_state": {"method": "r²SCAN", "program": "dft", "energy_above_hull_meV_per_atom": 0, "magnetic_order": "none"}, "notes_on_the_results": {"notes": ["In this method it is a semimetal, whose few free carriers depend on how the Fermi level is smeared. Their plasma energy comes out about 0.8 eV (1.0 along a, 0.7 along b and 0.8 along c), which is too rough to count as a value, and the plasmon gets none either.", "Up to 8 eV, the mean ε₂ of the transitions between bands has local peaks of 17 at 1.6 eV and 16 at 2.4 eV. It first reaches 1 at 0.58 eV.", "At 633 nm, depending on the polarisation, it reflects 41% along a, 41% along b and 45% along c, a contrast of 4 points.", "The absorption of a small sphere of it in water has no strong, clear peak between 0.5 and 5 eV, but rises to 119 μm² per μm³ by 5 eV. The sphere's plasmon needs ε₁ near −3.5 and a small ε₂.", "From 2.89 eV to 4.10 eV, ε₁ is negative for one polarisation and positive for another. But to count as hyperbolic it has to be larger in size than ε₂ in both, and no such range is 0.05 eV wide. Within that stretch it comes nearest at 3.06 eV, where ε is 1.3 + 11i along a, 0.66 + 9.8i along b and −1.9 + 16i along c.", "The remaining notes are on the crystal's structure and ground state.", "The ground state's bands, in r²SCAN, touch or overlap only slightly, and that functional can close a real gap."]}, "run_times": {"this_property": ["r²SCAN single point with independent-particle optics (8 atoms, 300 k-points, 150-point k-mesh for the optics, 92 bands, k·p interpolation between the k-points): 71 s on 4 vCPUs (Intel Xeon)."]}}